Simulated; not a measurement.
{"formula": "YMgRhCu", "space_group": "F-43m", "property": "orbital make-up of the electronic states", "method": {"name": "r²SCAN, with Löwdin's projections of the states", "program": "our DFT code", "known_error": "In our tests on 61 crystals, our DFT code and VASP agreed within 0.05 eV on a centre and 1 point on a share nine times in ten, but another choice of orbitals often changes a share by 10 to 60% of itself, and typically moves a centre by 0.1 eV, or by 0.3 for an early metal's d and 0.7 for a metal's p."}, "notes": ["Our DFT code projects the states on free atoms' orbitals, made orthogonal by Löwdin's method, and our own script averages over energy, so counts and shares are approximate.", "A shell's centre is the mean energy of the middle 80% of its filled states, over all its element's atoms, and its marks are the means around their 10% and 90% points. Its count includes its share of the bonds, so a formally empty shell has one too.", "Energies are from the Fermi level, and states are counted down to −12 eV, or −17 for Y 4d. A shell may have gaps between its marks, so its centre is a mean and needn't be a level. Weight in a distant band can pull a mark far out, and the centre too.", "Densities of states are of both spins, and are converged to about 5%, except beside narrow peaks and in dips. Those at the Fermi level are averaged over about 0.1 eV, so beside a steep edge they take in its tail.", "The rest of the states lies in shells that aren't named, such as most elements' outer s, or in no orbital, as between the atoms. Most metals' empty p shells aren't projected on, so their neighbours' counts and shares take in part of that weight.", "The d shell of Y is wide enough to take in part of the neighbours' states, so its weight in the filled states and at the Fermi level can be too high."], "values": {"filled_shells": {"Y 4d": {"electrons_per_atom": 2.4, "centre_eV": -2.49, "lower_mark_eV": -4.3, "upper_mark_eV": -0.4}, "Rh 4d": {"electrons_per_atom": 8.6, "centre_eV": -2.21, "lower_mark_eV": -3.5, "upper_mark_eV": -1.4}, "Cu 3d": {"electrons_per_atom": 9.8, "centre_eV": -3.24, "lower_mark_eV": -3.7, "upper_mark_eV": -2.4}}, "states_at_the_fermi_level_per_eV_per_atom": 0.64, "mean_states_per_eV_per_atom_in_ranges_from_the_fermi_level": {"−1.5 to 0 eV": 0.45, "−0.3 to 0 eV": 0.51, "0 to 0.3 eV": 0.65, "0 to 1.5 eV": 0.54}, "shares_at_the_fermi_level_percent": {"Y 4d": 40, "Rh 4d": 21, "Cu 3d": 3, "the rest": 36}, "states_at_the_fermi_level_per_eV_per_atom_of_its_element": {"Y 4d": 1.02, "Rh 4d": 0.54, "Cu 3d": 0.078}}, "structure": {"cell": {"a": 6.593}, "sites": [["Y", "4a", 0, 0, 0], ["Mg", "4b", 0.5, 0.5, 0.5], ["Rh", "4c", 0.25, 0.25, 0.25], ["Cu", "4d", 0.75, 0.75, 0.75]], "relaxed_in": "r²SCAN", "starting_structure": "a calculated one from the Alexandria database"}, "ground_state": {"method": "r²SCAN", "program": "our DFT code", "energy_above_hull_meV_per_atom": 111, "magnetic_order": "none"}, "notes_on_the_results": {"notes": ["Within 1.5 eV of the Fermi level the density of states, per eV and atom and averaged over about 0.1 eV, is highest (0.68) at +0.05 eV. It stays above half of that from −0.58 to +1.38 eV. Within 1.5 eV of the Fermi level it is lowest (0.20) at the upper end of that range."]}, "run_times": {"this_property": ["Our DFT code, r²SCAN single point with density of states (4 atoms, 9×9×9 k-mesh, 17×17×17 k-mesh for the density of states): 17 s on 4 vCPUs (AMD EPYC)."]}}